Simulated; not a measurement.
{"material": "amorphous Cu₅₀Zr₃₂Si₁₈", "family": "amorphous metals", "design": {"base": "Cu", "second": "Si", "second_percent": 18, "third": "Zr", "third_percent": 32, "fourth": null, "fourth_percent": 0}, "nominal_atomic_percent": {"Cu": 50.0, "Si": 18.0, "Zr": 32.0}, "method": "One cell of this glass, which learned potentials quenched from the melt and DFT then relaxed. One cell's values scatter about the glass's. So fast a quench leaves more disorder than a real glass has, and the composition may really crystallise or unmix. VASP then calculated the cells in r²SCAN at one k-point, without spin. A cell counts as relaxed if no force is over 0.15 eV/Å. For the moduli, our DFT code relaxed the atoms of this cell further, to a tolerance of 0.01 eV/Å, in r²SCAN at one k-point, at VASP's volume and with spin treated as in VASP. No atom moved by more than 0.05 Å. Our DFT code then relaxed the atoms again under each of six strains, at ±1%. A cell gives no moduli if an atom then moves by over 0.15 Å. One k-point is coarse for a metal, so a finer mesh could move the moduli either way. The moduli are Voigt's averages, an upper bound. Neighbours are counted within the mean of their solid-angle shells, and their means are over the atoms. The mean bond length averages each kind of bond's median. The formation energy is from the elements' crystals and molecules, whose runs had their own cutoff and k-meshes, with no correction.", "check_against_measurements": {"summary": "Against measurements on amorphous metals, this method's mean error, and its root-mean-square error in a change, were: density 3% high and 9% (31 cases); Young's modulus 9% low and 17% (58 cases, and 2 with no value). Over amorphous materials of all sorts, they were 1% high and 2% for 50 bond lengths, and 1% high and 13% for 53 coordination numbers. No formation energy or thermal conductivity was compared. Magnetisations were compared almost only for alloys rich in Fe, Co and Ni. The spins start parallel, so a dilute alloy can keep a moment here and really be no ferromagnet, as Co₄₅Y₅₅ did, with 0.12 T. Moduli for which DFT relaxed the atoms under strain, as here, weren't compared with measurements. In those that were, a learned potential proposed how the atoms shift, which relaxes them less fully, and so gives stiffer values. So this record's method is probably further below measured moduli, on average, than that comparison shows.", "properties": {"density": {"bar": "missed, with an error in a change of 9%, against a bar of 5.5% and 80% for predicting no change", "least_change_taken_as_resolved": "10%"}, "Young's modulus": {"bar": "unchecked", "least_change_taken_as_resolved": "22%"}}}, "atoms_in_the_cell": {"Cu": 50, "Si": 18, "Zr": 32}, "density_g_per_cm3": 7.021, "youngs_modulus_gpa": 89.795, "mean_coordination": 11.78, "mean_bond_length_angstrom": 2.789, "formation_energy_ev_per_atom": -0.28, "bulk_modulus_gpa": 132.555, "shear_modulus_gpa": 32.368, "failures": [], "structure_from_the_learned_potential": {"cubic_cell_side_angstrom": 11.616, "positions_angstrom": {"Cu": [[4.512, 0.667, 2.456], [0.35, 7.575, 3.026], [9.314, 8.855, 10.513], [10.09, 4.691, 1.596], [7.154, 11.322, 3.534], [5.92, 4.153, 2.701], [9.409, 9.988, 7.001], [1.693, 4.003, 2.276], [8.92, 7.282, 6.844], [5.178, 2.442, 1.049], [10.814, 11.521, 11.381], [0.587, 11.482, 4.118], [3.011, 8.573, 2.23], [0.068, 10.403, 6.367], [5.468, 3.346, 10.332], [10.986, 6.96, 10.315], [4.551, 9.002, 4.39], [7.686, 5.565, 1.803], [10.966, 11.452, 8.6], [5.654, 5.126, 0.478], [9.019, 1.364, 7.646], [2.937, 10.848, 3.557], [8.77, 6.63, 0.061], [3.457, 3.135, 8.81], [10.499, 9.56, 3.718], [3.797, 5.107, 2.162], [8.6, 6.849, 9.207], [3.922, 2.888, 3.305], [10.042, 1.78, 9.95], [10.933, 8.608, 8.292], [6.439, 1.949, 3.345], [6.545, 1.213, 10.604], [0.077, 9.308, 10.615], [7.437, 1.932, 5.66], [3.721, 7.993, 8.578], [3.563, 5.174, 7.262], [3.77, 9.149, 6.555], [8.749, 1.393, 2.538], [10.373, 2.181, 0.795], [10.82, 8.153, 5.701], [3.402, 2.472, 6.292], [6.759, 0.481, 1.244], [10.558, 7.856, 0.955], [1.138, 4.963, 9.809], [7.67, 8.929, 8.267], [1.617, 7.586, 9.875], [10.761, 3.415, 8.099], [2.471, 11.254, 5.953], [2.535, 6.628, 3.454], [7.064, 5.19, 10.065]], "Si": [[10.737, 0.238, 2.28], [1.546, 11.117, 11.019], [0.041, 5.309, 3.257], [10.569, 5.907, 8.274], [7.376, 11.269, 6.858], [3.655, 6.814, 5.552], [1.442, 4.0, 7.551], [3.362, 0.778, 7.92], [7.642, 6.136, 5.311], [0.431, 3.677, 0.292], [6.098, 10.539, 11.127], [9.804, 2.702, 5.863], [4.35, 7.062, 0.95], [5.552, 4.511, 8.238], [7.973, 2.756, 9.533], [3.132, 10.819, 1.259], [7.492, 7.935, 1.91], [2.258, 1.568, 4.3]], "Zr": [[5.502, 9.686, 2.041], [5.912, 7.019, 7.284], [3.557, 9.074, 10.977], [9.478, 0.132, 4.913], [1.625, 1.343, 1.487], [8.394, 11.191, 9.659], [2.195, 4.441, 4.881], [5.522, 4.144, 5.478], [1.664, 8.855, 4.854], [9.857, 4.51, 10.498], [5.96, 1.82, 7.937], [8.181, 4.44, 7.41], [7.461, 9.056, 5.024], [7.691, 3.128, 0.657], [8.741, 10.193, 1.348], [1.822, 10.2, 8.443], [5.316, 10.327, 8.456], [3.923, 5.897, 10.059], [1.372, 6.363, 0.778], [0.573, 1.543, 6.579], [0.65, 9.764, 1.624], [5.652, 6.703, 3.497], [3.936, 0.717, 10.644], [9.443, 7.003, 3.412], [10.862, 5.198, 5.776], [11.262, 2.595, 3.551], [1.439, 6.889, 7.379], [5.036, 0.288, 5.27], [3.104, 3.612, 0.002], [8.336, 3.904, 3.904], [6.563, 7.914, 10.79], [1.071, 1.925, 9.746]]}}, "structure_relaxed_by_dft": {"cubic_cell_side_angstrom": 11.601, "positions_angstrom": {"Cu": [[4.462, 0.714, 2.494], [0.336, 7.529, 3.079], [9.401, 8.899, 10.541], [10.042, 4.606, 1.615], [7.15, 11.293, 3.514], [5.954, 4.144, 2.715], [9.4, 9.994, 6.958], [1.735, 4.054, 2.274], [8.923, 7.263, 6.86], [5.104, 2.492, 1.062], [10.787, 11.435, 11.32], [0.59, 11.464, 4.123], [2.994, 8.521, 2.278], [0.11, 10.381, 6.425], [5.477, 3.317, 10.309], [10.97, 6.963, 10.271], [4.552, 8.975, 4.471], [7.695, 5.513, 1.698], [10.962, 11.48, 8.585], [5.667, 5.09, 0.45], [9.034, 1.394, 7.628], [2.95, 10.798, 3.569], [8.762, 6.762, 0.082], [3.477, 3.125, 8.709], [10.462, 9.57, 3.689], [3.855, 5.103, 2.049], [8.608, 6.907, 9.211], [3.932, 2.934, 3.386], [9.959, 1.75, 9.948], [10.923, 8.646, 8.286], [6.443, 1.944, 3.329], [6.537, 1.141, 10.552], [0.187, 9.242, 10.657], [7.473, 1.949, 5.634], [3.735, 7.931, 8.601], [3.547, 5.244, 7.27], [3.707, 9.128, 6.618], [8.723, 1.367, 2.527], [10.401, 2.136, 0.777], [10.729, 8.219, 5.643], [3.449, 2.376, 6.211], [6.673, 0.49, 1.257], [10.649, 7.837, 0.943], [1.032, 4.95, 9.788], [7.602, 8.9, 8.139], [1.632, 7.51, 9.855], [10.741, 3.411, 8.123], [2.517, 11.248, 5.967], [2.529, 6.532, 3.442], [7.044, 5.215, 10.016]], "Si": [[10.714, 0.231, 2.257], [1.548, 11.115, 11.052], [0.001, 5.26, 3.252], [10.55, 5.855, 8.283], [7.379, 11.239, 6.843], [3.604, 6.819, 5.54], [1.424, 4.003, 7.554], [3.382, 0.774, 7.911], [7.701, 6.12, 5.283], [0.399, 3.732, 0.301], [6.078, 10.527, 11.138], [9.827, 2.76, 5.871], [4.444, 7.114, 0.96], [5.529, 4.531, 8.24], [7.921, 2.745, 9.524], [3.142, 10.828, 1.258], [7.394, 7.887, 1.863], [2.282, 1.526, 4.288]], "Zr": [[5.454, 9.65, 2.075], [5.87, 7.018, 7.21], [3.532, 9.061, 10.99], [9.504, 0.164, 4.917], [1.669, 1.396, 1.498], [8.362, 11.079, 9.563], [2.131, 4.413, 4.911], [5.554, 4.127, 5.514], [1.652, 8.835, 4.857], [9.753, 4.54, 10.534], [5.991, 1.818, 7.878], [8.155, 4.424, 7.428], [7.463, 9.039, 4.988], [7.689, 3.019, 0.671], [8.671, 10.171, 1.349], [1.845, 10.204, 8.499], [5.303, 10.349, 8.459], [3.895, 5.87, 10.12], [1.411, 6.369, 0.795], [0.581, 1.537, 6.551], [0.691, 9.773, 1.695], [5.66, 6.673, 3.558], [3.903, 0.731, 10.623], [9.397, 7.019, 3.332], [10.762, 5.324, 5.736], [11.257, 2.569, 3.556], [1.399, 6.906, 7.358], [5.12, 0.251, 5.268], [3.026, 3.583, 11.479], [8.385, 3.914, 3.881], [6.544, 7.963, 10.675], [1.017, 1.901, 9.755]]}}, "run_times": ["tight r²SCAN relaxation in our DFT code, 6 runs (100 atoms): 33 to 67 s each on 16 vCPUs (AMD EPYC, Intel Xeon).", "r²SCAN relaxations in our DFT code at a strain of each sign, 20 runs (100 atoms): 58 to 159 s each on 16 vCPUs (AMD EPYC, Intel Xeon)."]}